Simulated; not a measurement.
{"formula": "TaVC2", "space_group": "R-3m", "property": "magnetic ordering temperature, exchange couplings and magnons", "method": {"name": "r²SCAN linear response, with a classical Monte Carlo", "program": "The DFT code and UppASD 6.0.2"}, "notes": ["The spins are turned slightly, with all the electrons free to relax, and the energy is mapped on E = −Σ J e·e over pairs of unit vectors, so a positive J favours parallel spins.", "The Curie–Weiss temperature is much rougher than an ordering temperature, and can have the wrong sign where couplings compete.", "A coupling's neighbours are the number of such pairs that an atom of its first site has, on average.", "The values leave out spin–orbit coupling.", "The remaining notes are on the crystal's structure and ground state.", "r²SCAN can give a metal moments that are too large, or that the real one lacks, and can choose the wrong order."], "caution": "Some of these results are doubtful; see the notes after them.", "structure": {"cell": {"a": 3.074, "c": 14.85}, "sites": [["Ta", "3a", 0, 0, 0], ["V", "3b", 0, 0, 0.5], ["C", "6c", 0, 0, 0.2466]], "relaxed_in": "r²SCAN", "starting_structure": "a calculated one from the Alexandria database"}, "values": {"neel_temperature_K": 119, "mean_field_temperature_K": 162, "curie_weiss_temperature_K": -48, "model_keeps_the_order": true, "magnon_bandwidth_meV": 211, "fastest_magnon_speed_km_per_s": 98, "slowest_magnon_speed_km_per_s": 32, "mean_spins_with_what_they_induce_μB": {"V": 0.6}, "chief_couplings": [{"pair": "V–V", "distance_Å": 3.07, "neighbours": 4, "spins": "opposed", "J_meV": -7.94}, {"pair": "V–V", "distance_Å": 3.07, "neighbours": 2, "spins": "parallel", "J_meV": -5.84}, {"pair": "V–V", "distance_Å": 5.26, "neighbours": 4, "spins": "opposed", "J_meV": 0.47}, {"pair": "V–V", "distance_Å": 5.26, "neighbours": 2, "spins": "parallel", "J_meV": 0.06}, {"pair": "V–V", "distance_Å": 5.32, "neighbours": 2, "spins": "parallel", "J_meV": -1.62}, {"pair": "V–V", "distance_Å": 5.32, "neighbours": 4, "spins": "opposed", "J_meV": -1.21}, {"pair": "V–V", "distance_Å": 6.09, "neighbours": 6, "spins": "parallel", "J_meV": 1.02}, {"pair": "V–V", "distance_Å": 6.15, "neighbours": 6, "spins": "parallel", "J_meV": 2.19}, {"pair": "V–V", "distance_Å": 6.82, "neighbours": 4, "spins": "parallel", "J_meV": 0.67}, {"pair": "V–V", "distance_Å": 6.82, "neighbours": 4, "spins": "opposed", "J_meV": 0.3}, {"pair": "V–V", "distance_Å": 6.82, "neighbours": 4, "spins": "opposed", "J_meV": 0.07}, {"pair": "V–V", "distance_Å": 8.65, "neighbours": 4, "spins": "parallel", "J_meV": 1.23}, {"pair": "V–V", "distance_Å": 8.65, "neighbours": 2, "spins": "parallel", "J_meV": 0.05}]}, "ground_state": {"method": "r²SCAN", "program": "dft", "energy_above_hull_meV_per_atom": 62, "magnetic_order": "antiferromagnetic"}, "notes_on_the_results": {"notes": ["The state that began with all its spins parallel has lost its moments, and lies 11 meV per spin above this order in r²SCAN, which is far less than parallel spins do in the model. So its spins don't follow the model, and none of these values can be relied on.", "In this calculation it is a metal.", "All of one atom's couplings add up to: V +45.8 meV. In such a sum each counts as positive where it favours this order. The model fades them out between 12 and 24 Å, and each sum is of the faded ones, though the chief couplings are given whole. Pairs that the crystal's symmetry relates have different couplings in this order, which no Heisenberg model on a rigid lattice would give. The couplings are therefore averaged for all but the magnons, and then add up to: V +41.8 meV. In the model, parallel spins lie 27 meV per spin above this order, with the structure held.", "In the model this order is stable against every small turn, so no spiral, canting or other order lies lower.", "Moments this small change their size as they turn, which the model leaves out, so the temperatures may be wrong by a factor of two or more. Couplings that oppose this order cancel 49% of those that favour it. The Monte Carlo's figure is sensitive to errors in that share.", "The magnons are from linear spin-wave theory without anisotropy. The higher magnons would be broadened by the electrons' spin flips. The model holds these small moments at a fixed size, so its magnons may be far off.", "The response is on a k-mesh of 1,024 points, with a smearing of 0.1 eV.", "A metal's distant couplings converge slowly. In our test on 142 metals of up to 16 atoms, by the force theorem, a k-mesh 1.5 times as fine, with the couplings faded out by 36 Å, changed the mean-field temperature by a median 1%. It changed those stiffnesses and magnon speeds that we would give as values by a median 3%, and one in ten by over 14%, and it reversed the order's stability against small turns in 9 of the metals.", "The remaining notes are on the crystal's structure and ground state.", "In its magnetic order, a distortion strains the crystal by up to 0.2%, which is averaged out in the structure that is given."]}, "run_times": {"this_property": ["r²SCAN single point (8 atoms, 180 k-points, spin-polarised, light settings): 7 s on 4 vCPUs (AMD EPYC).", "r²SCAN single point with exchange couplings (8 atoms, 1,024 k-points, spin-polarised): 11 min on 8 vCPUs (Intel Xeon).", "UppASD, classical Heisenberg Monte Carlo temperature scan with the model's ground state and spin waves (2 spins and 1,436 couplings per cell, supercells of some thousands of spins): 5.2 min on 4 vCPUs (AMD EPYC).", "Together these used 1.8 vCPU-hours."]}}